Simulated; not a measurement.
{"formula": "Pd6ZnSb", "space_group": "P4/mmm", "property": "optical response and colour of a metal", "method": {"name": "r²SCAN", "program": "dft", "known_error": "In our tests on 21 metals, its reflectance near 633 nm missed the measured one by 4 percentage points in the median, but by 19 to 28 in copper, TiN and AuAl₂, and in an earlier test by 38 in VN."}, "notes": ["The spectrum is that of independent particles, without local fields or spin–orbit coupling. The free electrons' damping isn't calculated, but taken as 0.1 eV. The transitions between bands are smeared by 0.1 eV, and their lifetimes, which would smooth peaks and dips, are left out.", "A reflectance is a flat surface's at normal incidence, and the colour is that of its mirror reflection in daylight. They and ε are means over polarisations. The film is free-standing and has that mean ε, and the sunlight is AM1.5G. The sphere is far smaller than the wavelength, and a value for a range is a mean over photon energy.", "The lowest plasmon is taken as the first energy at which ε₁ rises through zero with an ε₂ under 2, or under 5 if that zero is sharp."], "caution": "The crystal's structure or ground state is in some doubt; see the notes after the results.", "structure": {"cell": {"a": 3.967, "c": 7.81}, "sites": [["Pd", "1a", 0, 0, 0], ["Pd", "1b", 0, 0, 0.5], ["Pd", "4i", 0, 0.5, 0.2428], ["Zn", "1c", 0.5, 0.5, 0], ["Sb", "1d", 0.5, 0.5, 0.5]], "relaxed_in": "r²SCAN", "starting_structure": "a calculated one, made by putting other elements into a structure from the Materials Project or the Crystallography Open Database and relaxing it with the learned potential PET-OMat"}, "values": {"unscreened_plasma_energy_of_free_electrons_eV": 3.87, "least_unscreened_plasma_energy_over_polarisations_eV": 3.69, "polarisation_of_plasmon_and_onset": "along c", "lowest_plasmon_eV": null, "interband_onset_eV": null, "reflectance_percent": {"450 nm": 63, "550 nm": 64, "633 nm": 67, "650 nm": 67}, "permittivity_at_633_nm": {"ε1": -10, "ε2": 32}, "interband_ε2": {"0.5 eV": 46, "0.75 eV": 50, "1 eV": 44, "1.25 eV": 42, "1.5 eV": 39, "2 eV": 30, "3 eV": 12, "5 eV": 5.5}, "plasmonic_quality_−ε1/ε2_at_633_nm": 0.31, "colour_CIELAB": {"L*": 84, "a*": 1, "b*": 1, "C*": 2}, "sunlight_absorbed_by_an_opaque_piece_percent": 36, "daylight_through_a_10_nm_film_percent": 16, "width_of_hyperbolic_range_eV": 0.0, "absorption_of_a_small_sphere_in_water_um2_per_um3": {"400 to 700 nm": 13, "700 to 1350 nm": 3.4}, "mean_interband_ε2_from_800_to_2500_nm": 45}, "ground_state": {"method": "r²SCAN", "program": "dft", "energy_above_hull_meV_per_atom": 37, "magnetic_order": "none"}, "notes_on_the_results": {"notes": ["The free electrons' plasma energy is 3.87 eV (3.7 across c and 4.2 along c). The plasmon is given for light polarised along c, where the crystal conducts best. That polarisation's ε₁ first rises through zero at 0.82 eV, but with an ε₂ of 44 that is too damped to count as a plasmon. That polarisation has no plasmon up to 24 eV.", "Up to 8 eV, the mean ε₂ of the transitions between bands has a local peak of 52 at 0.7 eV. For light polarised along c, the ε₂ of the transitions between bands is already over 1 at 0.3 eV, the lowest energy that is looked at, so no onset is given.", "At 633 nm, depending on the polarisation, it reflects 66% across c and 68% along c, a contrast of 2 points.", "The absorption of a small sphere of it in water has no strong, clear peak between 0.5 and 5 eV, but rises to 87 μm² per μm³ by 5 eV. The sphere's plasmon needs ε₁ near −3.5 and a small ε₂.", "From 6.86 eV to 7.28 eV, ε₁ is negative for one polarisation and positive for another, and that is the widest of several such stretches. But to count as hyperbolic it has to be larger in size than ε₂ in both, and no such range is 0.05 eV wide. Within that stretch it comes nearest at 7.21 eV, where ε is 0.10 + 3.6i across c and −0.09 + 3.4i along c.", "The remaining notes are on the crystal's structure and ground state.", "Another structure of this formula, one from Alexandria in space group P4/mmm too but with its atoms arranged differently, lies 6 meV per atom below the crystal."]}, "run_times": {"this_property": ["r²SCAN single point with independent-particle optics (8 atoms, 486 k-points, 137 bands, k·p interpolation between the k-points): 97 s on 4 vCPUs (AMD EPYC)."]}}